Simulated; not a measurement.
{"formula": "EuRe2O8", "space_group": "P-3m1", "property": "electric field gradients and quadrupole couplings", "method": {"name": "r²SCAN+rVV10", "program": "dft", "known_error": "In our tests on 74 crystals, none a known magnet or with a U, 83 quadrupole couplings lay typically 10% from the measured ones, but small ones can be far off, and in four salts with nearly degenerate d orbitals Fe's Mössbauer splittings were mostly 1.6 to 3 times too large."}, "notes": ["The gradients are for atoms at rest. Vzz is the tensor's principal value of largest size. A coupling is the size of eQVzz/h, for the isotope's tabulated quadrupole moment Q (Stone, IAEA, INDC(NDS)-0833, 2021). A site's number counts its element's sites in the structure's order. The gradients are calculated with harder PAW data than usual, which can change the gradients at elements other than Re by about a tenth.", "Spin–orbit coupling is left out, which can move the gradients at and beside Eu and Re. In our tests it moved some heavy elements' by next to nothing, and Bi's in Bi₂Se₃ by over half.", "We haven't compared a gradient at Eu with measurement, so the known error doesn't cover it.", "The gradients are those of the magnetic state, whose order, uneven filling of the orbitals or slight distortion can give a site a gradient or an asymmetry that the structure's symmetry forbids. Where it makes a site's atoms differ, the largest is given. An NQR line leaves out the hyperfine field of that order, which would split it.", "The remaining notes are on the crystal's structure and ground state.", "r²SCAN can make the volume of a compound of divalent Eu 5% too small.", "r²SCAN puts europium's filled 4f states too high, so the real gap may be much wider than r²SCAN's.", "r²SCAN+rVV10 can choose the wrong magnetic order, or give one to a crystal that really has none."], "caution": "The crystal's structure or ground state is in some doubt; see the notes after the results.", "structure": {"cell": {"a": 6.465, "c": 4.835}, "sites": [["Eu", "1a", 0, 0, 0], ["Re", "2d", "1/3", "2/3", 0.3632], ["O", "2d", "1/3", "2/3", 0.7175], ["O", "6i", 0.1852, 0.8148, 0.2552]], "relaxed_in": "r²SCAN+rVV10", "starting_structure": "a calculated one from the Alexandria database"}, "values": {"sites": {"Eu": {"Vzz_1e21_V_per_m2": 10.2, "asymmetry": 0.0, "isotope": "151Eu", "quadrupole_coupling_size_MHz": 222, "highest_NQR_line_MHz": 66.7}, "Re": {"Vzz_1e21_V_per_m2": 12.7, "asymmetry": 0.0, "Vzz_axis": "along c (towards a neighbouring O)", "isotope": "187Re", "quadrupole_coupling_size_MHz": 593, "highest_NQR_line_MHz": 178}, "O1": {"Vzz_1e21_V_per_m2": 2.42, "asymmetry": 0.0, "isotope": "17O", "quadrupole_coupling_size_MHz": 1.5, "highest_NQR_line_MHz": 0.45}, "O2": {"Vzz_1e21_V_per_m2": 3.48, "asymmetry": 0.3, "isotope": "17O", "quadrupole_coupling_size_MHz": 2.16, "highest_NQR_line_MHz": 0.636}}}, "ground_state": {"method": "r²SCAN+rVV10", "program": "dft", "energy_above_hull_meV_per_atom": 2, "magnetic_order": "ferromagnetic", "kind_of_order_is_decided_in_this_method": false}, "notes_on_the_results": {"notes": ["By Löwdin's projections, Re's d orbitals hold 4.60 electrons, and dxy + dx²−y² − (dxz + dyz)/2 − dz² is −0.01, with z along the axis of Vzz. These counts move charge from anions to cations, so they compare only between sites with like neighbours, and to about 0.03 electron. A positive imbalance makes Vzz more positive, but uneven p orbitals, which aren't counted, often outweigh it.", "The remaining notes are on the crystal's structure and ground state.", "The crystal's relaxation moved far from the starting structure.", "The magnetic order is undecided, since the lowest states are too close to rank with confidence."]}, "run_times": {"this_property": ["r²SCAN+rVV10 single point with electric field gradients, 2 runs (11 atoms, spin-polarised, 800 eV cutoff): 3.0 min (576 k-points) and 3.4 min (1,300 k-points) on 16 vCPUs (Intel Xeon).", "r²SCAN+rVV10 single point (11 atoms, 576 k-points, spin-polarised): 35 s on 16 vCPUs (Intel Xeon).", "Together these used 1.8 vCPU-hours."]}}